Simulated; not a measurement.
{"formula": "Hf4PdGa3", "space_group": "Pmm2", "property": "orbital make-up of the electronic states", "method": {"name": "r²SCAN, with Löwdin's projections of the states", "program": "our DFT code", "known_error": "In our tests on 61 crystals, our DFT code and VASP agreed within 0.05 eV on a centre and 1 point on a share nine times in ten, but another choice of orbitals often changes a share by 10 to 60% of itself, and typically moves a centre by 0.1 eV, or by 0.3 for an early metal's d and 0.7 for a metal's p."}, "notes": ["Our DFT code projects the states on free atoms' orbitals, made orthogonal by Löwdin's method, and our own script averages over energy, so counts and shares are approximate.", "A shell's centre is the mean energy of the middle 80% of its filled states, over all its element's atoms, and its marks are the means around their 10% and 90% points. Its count includes its share of the bonds, so a formally empty shell has one too.", "Energies are from the Fermi level, and states are counted down to −12 eV, or −17 for Hf 5d, Ga 4s and Ga 4p. A shell may have gaps between its marks, so its centre is a mean and needn't be a level. Weight in a distant band can pull a mark far out, and the centre too.", "Densities of states are of both spins, and are converged to about 5%, except beside narrow peaks and in dips. Those at the Fermi level are averaged over about 0.1 eV, so beside a steep edge they take in its tail.", "The rest of the states lies in shells that aren't named, such as most elements' outer s, or in no orbital, as between the atoms. Most metals' empty p shells aren't projected on, so their neighbours' counts and shares take in part of that weight.", "These states are calculated without spin–orbit coupling, which would split Hf 5d."], "values": {"filled_shells": {"Hf 5d": {"electrons_per_atom": 2.9, "centre_eV": -2.01, "lower_mark_eV": -5.7, "upper_mark_eV": -0.3}, "Pd 4d": {"electrons_per_atom": 9.1, "centre_eV": -4.25, "lower_mark_eV": -5.0, "upper_mark_eV": -3.0}, "Ga 4s": {"electrons_per_atom": 1.0, "centre_eV": -6.95, "lower_mark_eV": -9.3, "upper_mark_eV": -3.1}, "Ga 4p": {"electrons_per_atom": 2.5, "centre_eV": -2.75, "lower_mark_eV": -6.6, "upper_mark_eV": -0.8}}, "states_at_the_fermi_level_per_eV_per_atom": 0.58, "mean_states_per_eV_per_atom_in_ranges_from_the_fermi_level": {"−1.5 to 0 eV": 0.76, "−0.3 to 0 eV": 0.56, "0 to 0.3 eV": 0.64, "0 to 1.5 eV": 0.54}, "shares_at_the_fermi_level_percent": {"Hf 5d": 74, "Ga 4p": 13, "Pd 4d": 5, "Ga 4s": 1, "the rest": 7}, "states_at_the_fermi_level_per_eV_per_atom_of_its_element": {"Hf 5d": 0.87, "Pd 4d": 0.25, "Ga 4s": 0.011, "Ga 4p": 0.2}}, "structure": {"cell": {"a": 3.804, "b": 3.844, "c": 10.19}, "sites": [["Hf", "1a", 0, 0, 0], ["Hf", "1b", 0, 0.5, 0.2881], ["Hf", "1c", 0.5, 0, 0.4924], ["Hf", "1d", 0.5, 0.5, 0.7821], ["Pd", "1a", 0, 0, 0.7309], ["Ga", "1b", 0, 0.5, 0.5584], ["Ga", "1c", 0.5, 0, 0.2208], ["Ga", "1d", 0.5, 0.5, 0.0613]], "relaxed_in": "r²SCAN", "starting_structure": "a calculated one from the Alexandria database"}, "ground_state": {"method": "r²SCAN", "program": "our DFT code", "energy_above_hull_meV_per_atom": 52, "magnetic_order": "none"}, "notes_on_the_results": {"notes": ["Within 1.5 eV of the Fermi level the density of states, per eV and atom and averaged over about 0.1 eV, is highest (0.97) at −0.80 eV. It stays above half of that from −1.93 to +1.08 eV, which reaches beyond those 1.5 eV. Within 1.5 eV of the Fermi level it is lowest (0.33) at +1.30 eV."]}, "run_times": {"this_property": ["Our DFT code, r²SCAN single point with density of states (8 atoms, 324 k-points, 2,023-point k-mesh for the density of states): 36 s on 16 vCPUs (AMD EPYC)."]}}